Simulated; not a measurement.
{"formula": "Np2Be4AlSi3", "space_group": "P-4m2", "property": "electric field gradients and quadrupole couplings", "method": {"name": "r²SCAN", "program": "dft", "known_error": "In our tests on 74 crystals, none a known magnet or with a U, 83 quadrupole couplings lay typically 10% from the measured ones, but small ones can be far off, and in four salts with nearly degenerate d orbitals Fe's Mössbauer splittings were mostly 1.6 to 3 times too large."}, "notes": ["The gradients are for atoms at rest. Vzz is the tensor's principal value of largest size. A coupling is the size of eQVzz/h, for the isotope's tabulated quadrupole moment Q (Stone, IAEA, INDC(NDS)-0833, 2021). A site's number counts its element's sites in the structure's order.", "Spin–orbit coupling is left out, which can move the gradients at and beside Np. In our tests it moved some heavy elements' by next to nothing, and Bi's in Bi₂Se₃ by over half.", "The gradients are those of the magnetic state, whose order, uneven filling of the orbitals or slight distortion can give a site a gradient or an asymmetry that the structure's symmetry forbids. Where it makes a site's atoms differ, the largest is given. An NQR line leaves out the hyperfine field of that order, which would split it.", "The remaining notes are on the crystal's structure and ground state.", "A partly filled 5f shell has several states in r²SCAN, and a calculation can end in one that is up to 0.1 eV per atom above the lowest, with another gap and another ranking of the magnetic orders. In our tests, r²SCAN's volumes for metals with moments on uranium, plutonium or americium ran from 6% too small to 15% too large.", "The ground state's moments on neptunium are the spins alone, without the orbital moments that spin–orbit coupling brings. The real moments on neptunium, and their order, may be quite different, and in many such metals they vanish.", "DFT can miss strong correlation in the 5f bands of neptunium, so the real states at the Fermi level may be quite different.", "r²SCAN can give a metal moments that are too large, or that the real one lacks, and can choose the wrong order."], "structure": {"cell": {"a": 3.915, "c": 9.585}, "sites": [["Np", "2g", 0, 0.5, 0.2448], ["Be", "1a", 0, 0, 0], ["Be", "1b", 0.5, 0.5, 0], ["Be", "2g", 0, 0.5, 0.638], ["Al", "1c", 0.5, 0.5, 0.5], ["Si", "1d", 0, 0, 0.5], ["Si", "2g", 0, 0.5, 0.8711]], "relaxed_in": "r²SCAN", "starting_structure": "a calculated one from the Alexandria database"}, "values": {"sites": {"Np": {"Vzz_1e21_V_per_m2": null}, "Be1": {"Vzz_1e21_V_per_m2": -0.29, "asymmetry": 0.0, "isotope": "9Be", "quadrupole_coupling_size_MHz": 0.369, "highest_NQR_line_MHz": 0.184}, "Be2": {"Vzz_1e21_V_per_m2": -0.3, "asymmetry": 0.0, "isotope": "9Be", "quadrupole_coupling_size_MHz": 0.381, "highest_NQR_line_MHz": 0.191}, "Be3": {"Vzz_1e21_V_per_m2": -0.22, "asymmetry": 0.22, "isotope": "9Be", "quadrupole_coupling_size_MHz": 0.276, "highest_NQR_line_MHz": 0.139}, "Al": {"Vzz_1e21_V_per_m2": -3.59, "asymmetry": 0.0, "Vzz_axis": "along c", "isotope": "27Al", "quadrupole_coupling_size_MHz": 12.7, "highest_NQR_line_MHz": 3.82}, "Si1": {"Vzz_1e21_V_per_m2": -3.33, "asymmetry": 0.0}, "Si2": {"Vzz_1e21_V_per_m2": 1.12, "asymmetry": 0.62}}}, "ground_state": {"method": "r²SCAN", "program": "dft", "energy_above_hull_meV_per_atom": 4, "magnetic_order": "ferromagnetic"}, "notes_on_the_results": {"notes": ["In 10²¹ V/m², Vzz comes out as +16.4 (asymmetry 0.25) at Np. That isn't given as a value, since the f shell may be partly filled, and this calculation can't be relied on for which of its orbitals are filled.", "By Löwdin's projections, Al's p orbital along the axis of Vzz holds 0.75 electrons, and the two across it 0.58 each on average. These counts move charge from anions to cations, so they compare only between sites with like neighbours, and to about 0.03 electron. In our tests an imbalance of under 0.2 electron followed the gradient poorly.", "At Be1, Be2, Be3, Si1 and Si2, a coarser mesh of k-points may change the gradient by up to a quarter, or by 0.04 × 10²¹ V/m² where it is small."]}, "run_times": {"this_property": ["r²SCAN single point with electric field gradients, 2 runs (10 atoms, spin-polarised): 81 s (1,280 k-points) and 1.7 min (2,700 k-points) on 16 vCPUs (Intel Xeon).", "r²SCAN single point (10 atoms, 600 k-points, spin-polarised): 2.6 min on 4 vCPUs (Intel Xeon).", "Together these used 59 vCPU-minutes."]}}